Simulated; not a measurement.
{"formula": "CdNpO2(TeO3)2", "space_group": "C2/m", "property": "effective masses", "method": {"name": "r²SCAN+rVV10 without spin–orbit coupling or phonons, as the bare bands' conductivity masses, averaged over each edge's carriers at 300 K", "program": "The DFT code and BoltzTraP2 26.3.1"}, "notes": ["The layers lie in the bc plane.", "A carrier's mass is the harmonic mean over directions.", "The distance to the next band is the least at one k-point, among the states within 0.1 eV of the edge.", "The moments are held in their order, which a real crystal may have lost at 300 K. Another order, even of nearly the same energy, can halve or double a heavy mass.", "Values are capped at 50 mₑ. A heavier mass is only rough, and the interpolation's noise can make it far too light.", "In reality an actinide's 5f bands are much changed by spin–orbit coupling and by correlation, which are left out, so the figures for any edge that is made of them are only a rough guide.", "The remaining notes are on the crystal's structure and ground state.", "A partly filled 5f shell has several states in r²SCAN, and a calculation can end in one that is up to 0.1 eV per atom above the lowest, with another gap and another ranking of the magnetic orders.", "The ground state's moments on neptunium are the spins alone, without the orbital moments that spin–orbit coupling brings. The real moments on neptunium, and their order, may be quite different, or they may vanish.", "r²SCAN puts the filled 5f levels of neptunium too high and the empty ones too low, so the real gap may be much wider than r²SCAN's, as it was by 1.5 to 2 eV in our tests of three dioxides.", "With spin–orbit coupling a gap in r²SCAN+rVV10 is usually too narrow, so it needn't be nearer the real one than the gap without.", "r²SCAN+rVV10 can choose the wrong magnetic order, or give one to a crystal that really has none."], "caution": "Some of these results are doubtful; see the notes after them.", "values": {"electron_mass_mₑ": 4.5, "electron_masses_by_direction_mₑ": {"along b": 1.5, "at 4° from c": "over 50", "at 4° from the normal to the bc plane": "over 50"}, "electron_mass_within_layers_mₑ": 3.0, "electron_density_of_states_mass_mₑ": 7.8, "effective_density_of_conduction_states_at_300_K_per_cm3": 5.4e+20, "distance_to_the_next_conduction_band_of_its_spin_eV": 0.15, "hole_mass_mₑ": "over 50", "hole_masses_by_direction_mₑ": {"at 2° from the normal to the bc plane": "over 50", "across that direction": "over 50"}, "hole_mass_within_layers_mₑ": "over 50", "hole_density_of_states_mass_mₑ": 34, "effective_density_of_valence_states_at_300_K_per_cm3": 4.9e+21, "distance_to_the_next_valence_band_of_its_spin_eV": 0.49}, "structure": {"cell": {"a": 12.893, "b": 5.956, "c": 5.048, "beta": 110.36}, "sites": [["Cd", "2a", 0, 0, 0], ["Np", "2d", 0, 0.5, 0.5], ["Te", "4i", 0.2017, 0, 0.73], ["O", "4i", 0.1643, 0, 0.3424], ["O", "4i", 0.4157, 0, 0.7139], ["O", "8j", 0.1021, 0.2231, 0.7729]], "relaxed_in": "r²SCAN+rVV10", "starting_structure": "a calculated one from the Alexandria database"}, "ground_state": {"method": "r²SCAN+rVV10", "program": "dft", "energy_above_hull_meV_per_atom": 32, "magnetic_order": "antiferromagnetic", "kind_of_order_is_decided_in_this_method": false}, "notes_on_the_results": {"notes": ["Electrons: 1.52 mₑ along b, 80 at 4° from c and 520 at 4° from the normal to the bc plane, with a harmonic mean of 4.47. Within the layers the mass runs from 1.52 mₑ along b to 80 along c, with a harmonic mean of 2.99, or 2.96 with the heavier counted as 50. Their density-of-states mass, with all bands and valleys, is 7.78 mₑ. At the edge's own wavevector, the next band of its spin lies 0.25 eV higher. Among the states within 0.1 eV of the edge, that vertical distance falls to about 0.15 eV.", "Holes: 9600 mₑ at 2° from the normal to the bc plane and 2300 across that direction, with a harmonic mean of 3100. Within the layers the harmonic mean is 2300. Their density-of-states mass, with all bands and valleys, is 33.8 mₑ. At the edge's own wavevector, the next band of its spin lies 0.49 eV lower. Among the states within 0.1 eV of the edge, that vertical distance is no smaller.", "HSE06 puts a band edge in another valley, so the masses may differ from these.", "The gap of these bands, 1.49 eV, is well under HSE06's, 3.34, so their edges may be other states than the real ones, or have other shapes.", "The magnetic cell is twice as large as the crystal's primitive cell. That folds the bands, so the next band can be the same one, brought from another wavevector.", "The remaining notes are on the crystal's structure and ground state.", "The magnetic order is undecided, since the lowest states are too close to rank with confidence."], "on_the_method": {"known_error": "We have no test on magnets or on bands as narrow as its electrons' and holes', whose masses depend strongly on the functional, and whose real carriers often hop as small polarons."}}, "run_times": {"this_property": ["r²SCAN+rVV10 single point with band energies, 5 runs (24 atoms, 120 k-points, spin-polarised): from 47 s (bands at 46 k-points) to 4.8 min (bands at 258 k-points) on 16 vCPUs, summing to 17 min.", "BoltzTraP2, band interpolation and Boltzmann transport (24 atoms, 14 bands, 525 irreducible k-points): 5 s on 4 vCPUs (Intel Xeon).", "Together these used 4.5 vCPU-hours."]}}